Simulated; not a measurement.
{"material": "amorphous SiO₂/largely crystalline HfO₂ with an oxide layer of 75% Sm and 25% Zr", "family": "dipole layers between amorphous silica and largely crystalline hafnia", "design": {"dopant": "Zr", "codopant": "Sm", "share": 75}, "added_cations_1e14_per_cm2": {"Sm": 5.44, "Zr": 1.81}, "method": "Learned potentials made this structure. NEP89 quenched the two films, and PET-MAD relaxed them, and then, with every mass set to 25 u, melted the middle of the stack at 5000 K, held it at 3200 K for 4.5 ps, cooled it to 1400 K in 9 ps and then to 100 K, and relaxed it. r²SCAN in our DFT code at 500 eV (PAW, Γ point, dipole correction) then relaxed it for up to 12 steps, towards 0.12 eV/Å. Atoms tagged 0 stayed where the potentials put them, and those tagged 2 moved as one body. The undoped stacks' and crystalline oxides' values were calculated beforehand in our DFT code, with the same PAW files. A threshold shift is the vacuum step of a blank, which is the same stack with a layer of HfO₂, less this stack's. The learned potential is poor for open 4f shells, so it melted Y in place of Sm, and only the DFT relaxation tells the two apart. There Sm is trivalent, with its 4f electrons held in the core, so their levels are left out of the gap.", "check_against_measurements": "This method missed its check: for six elements, differences between mean shifts were 0.32 V off, where 0.25 was allowed and predicting no change gives 0.44. That supports a large change's direction, and not its size. The other quantities are unchecked. No measured shift was compared for Sm. No measured shift was compared for Zr.", "limits": "There is no silicon channel, gate metal or fixed charge, and the layer was put at the interface by hand. The potentials have no explicit long-range electrostatics. PET-MAD's energies favour large dipoles more than r²SCAN's do, so it probably exaggerates differences between layers. The slab's free faces can set its gap. The melt's height is fixed by an assumed volume for each oxide, which the added thickness mostly repeats.", "note": "This is one small glass. Its step scatters from glass to glass by 0.6 to 1.2 V, depending on the layer, so only the mean of many is a prediction. A state's shares are as our DFT code divides it among the atoms, and another division would give other shares.", "caution": "Some of these results are doubtful; see the notes after them.", "zero_of_the_shifts": "The blank only adds HfO₂ to HfO₂, which should shift nothing, yet its vacuum step lies 0.26 ± 0.05 V from that of the stack with no layer, for an unknown cause. So the zero of these shifts is unsure by about that much, and those from the blank were mostly more negative than the measured ones.", "threshold_shift_of_all_cells_V": {"mean": -0.406, "standard_error": 0.067, "cells": 128, "mean_from_the_stack_with_no_layer": -0.142}, "r2SCAN": {"vacuum_step_hafnia_less_silica_eV": -1.797, "slab_gap_eV": 3.487, "highest_filled_state_shares": {"Si": 0.02, "O": 0.95, "Hf": 0.0, "Sm": 0.02, "Zr": 0.0}, "lowest_empty_state_shares": {"Si": 0.0, "O": 0.39, "Hf": 0.61, "Sm": 0.0, "Zr": 0.0}, "threshold_shift_V": -0.178, "largest_force_left_eV_per_angstrom": 0.105, "dopants": {"Sm": {"effective_coordination_number": 5.3, "oxygen_bond_angstrom": 2.322, "share_of_its_oxygens_on_Si": 0.35, "share_of_its_oxygens_on_Hf": 0.52}, "Zr": {"effective_coordination_number": 5.76, "oxygen_bond_angstrom": 2.116, "share_of_its_oxygens_on_Si": 0.38, "share_of_its_oxygens_on_Hf": 0.54}}, "Si_O_Si_bridges": 43, "oxygens_on_one_Si": 10, "O_O_bonds": 0}, "structure_from_the_learned_potentials": {"cell_angstrom": [10.5, 10.5, 29.0], "elements": "Si Si O O O Si O Si Si O O Si O O Si O O O O O O Si O O Si Si Si Si O O O Si O O O O Si O Si O O O O O Si O O O Si O O Si O Si O O Si O O O Si O Si O O O O O Si O Si O O O O Hf O Hf O Hf O O Hf O Hf Hf O O Hf O O O Hf O Hf O Hf O O O Hf O Hf O Hf Hf O Hf O O O O O O O O O O O O Hf O O O O Hf Hf O O Hf O O O Hf Hf Hf O Hf O O Hf O O O Sm Sm Zr O Zr O Sm Sm Sm O O O O Sm O O O O O O O", "tags": "011011000100011110110110101111011001110111111100100100111010000011000100212111112222122221121212211111221112212111212121221212121222212221112211111111111111111111111", "positions_angstrom": [[5.265, 9.789, 6.088], [7.512, 5.776, 9.176], [9.452, 8.353, 12.281], [4.364, 3.748, 6.493], [8.56, 5.072, 10.186], [0.451, 4.945, 12.981], [2.082, 4.79, 7.144], [4.171, 7.804, 8.102], [0.012, 1.104, 6.815], [1.993, 1.372, 12.621], [4.382, 6.175, 7.821], [0.307, 8.926, 5.824], [2.952, 1.602, 7.298], [9.452, 0.067, 10.716], [9.979, 9.01, 10.869], [9.996, 6.126, 13.694], [5.261, 5.431, 12.411], [5.263, 8.869, 7.466], [9.685, 2.704, 10.743], [1.098, 8.822, 10.662], [6.665, 4.502, 8.614], [2.701, 8.488, 10.886], [1.78, 2.941, 9.018], [0.81, 10.486, 5.927], [2.238, 9.157, 15.094], [8.231, 9.89, 6.061], [2.624, 6.945, 13.384], [6.247, 6.565, 11.804], [6.16, 2.816, 13.47], [4.617, 1.381, 11.902], [0.596, 0.721, 8.314], [8.75, 7.17, 13.2], [0.268, 3.576, 13.767], [3.448, 6.298, 5.453], [4.139, 8.991, 5.162], [7.775, 6.222, 12.362], [3.105, 0.783, 11.613], [7.749, 1.94, 9.313], [2.056, 1.378, 8.632], [3.855, 6.823, 14.436], [9.291, 8.193, 9.653], [1.637, 8.114, 13.978], [6.494, 6.619, 10.132], [7.481, 1.33, 11.843], [9.916, 4.236, 10.2], [3.289, 9.679, 11.8], [1.498, 8.148, 5.033], [10.365, 4.466, 8.62], [8.618, 1.466, 10.64], [6.758, 9.815, 5.402], [2.825, 8.132, 7.243], [6.503, 3.03, 9.274], [8.307, 6.558, 7.913], [2.994, 7.885, 5.636], [3.666, 8.176, 9.605], [2.759, 0.819, 9.975], [6.048, 2.157, 12.002], [8.932, 0.849, 6.452], [1.937, 5.46, 13.508], [9.318, 9.075, 5.135], [3.603, 5.219, 6.713], [0.397, 2.699, 6.705], [4.455, 2.186, 7.1], [5.073, 0.924, 6.263], [6.057, 3.242, 10.81], [0.354, 4.906, 11.369], [5.297, 2.321, 8.499], [10.45, 8.149, 7.242], [1.056, 3.74, 7.814], [5.884, 8.03, 12.371], [9.045, 8.014, 8.072], [8.076, 9.159, 7.494], [2.135, 5.743, 23.907], [3.768, 7.392, 18.555], [9.131, 5.743, 23.904], [9.194, 8.505, 18.6], [7.391, 7.414, 18.358], [4.13, 5.837, 19.907], [5.523, 5.405, 15.773], [7.7, 0.931, 19.528], [9.124, 2.934, 23.963], [2.13, 0.493, 23.913], [0.382, 1.785, 23.541], [0.386, 0.531, 21.958], [9.617, 2.927, 17.249], [9.138, 9.622, 22.444], [9.136, 0.494, 23.915], [0.381, 3.258, 22.155], [3.883, 7.033, 23.54], [3.903, 2.224, 18.03], [2.341, 5.201, 16.575], [5.632, 8.183, 23.967], [7.416, 5.903, 19.858], [5.628, 0.493, 23.9], [2.157, 8.779, 18.42], [7.391, 0.526, 21.957], [2.134, 4.371, 22.436], [9.176, 7.089, 20.017], [9.532, 1.854, 15.577], [2.047, 1.954, 19.644], [5.83, 3.29, 18.074], [5.456, 9.871, 20.249], [9.128, 4.368, 22.438], [7.369, 5.779, 21.958], [0.226, 5.678, 19.873], [3.97, 0.854, 19.702], [5.626, 2.774, 16.15], [5.626, 4.373, 22.44], [2.135, 2.935, 23.964], [9.188, 9.98, 20.3], [2.133, 8.185, 23.966], [0.399, 9.849, 18.293], [2.261, 9.862, 20.232], [5.852, 1.855, 19.611], [7.387, 8.504, 22.155], [9.062, 4.604, 16.225], [5.628, 5.741, 23.918], [7.484, 9.864, 18.349], [3.871, 0.524, 21.952], [9.565, 1.87, 19.205], [5.634, 9.614, 22.436], [5.626, 2.933, 23.964], [1.034, 7.302, 19.023], [3.884, 8.5, 22.147], [5.527, 7.931, 16.624], [3.878, 1.784, 23.534], [2.308, 3.622, 18.095], [3.88, 3.247, 22.139], [5.702, 7.139, 20.108], [7.382, 7.032, 23.542], [0.386, 8.504, 22.145], [0.387, 5.78, 21.953], [7.376, 3.253, 22.145], [0.507, 0.662, 19.867], [0.386, 7.037, 23.536], [2.135, 9.621, 22.438], [3.887, 5.776, 21.956], [5.701, 8.604, 18.638], [3.952, 10.059, 18.094], [2.826, 7.162, 11.814], [7.378, 1.787, 23.536], [9.138, 8.183, 23.967], [2.221, 4.822, 20.122], [9.035, 4.594, 20.356], [0.327, 5.913, 16.087], [4.23, 1.002, 16.023], [4.001, 6.447, 16.559], [9.58, 7.393, 16.975], [1.251, 1.944, 14.546], [3.755, 9.621, 14.828], [7.361, 1.882, 15.165], [4.629, 4.287, 14.106], [5.736, 8.681, 14.388], [1.171, 2.572, 16.812], [7.939, 7.632, 14.537], [3.117, 2.557, 14.847], [2.246, 8.175, 16.447], [7.513, 6.303, 16.418], [5.655, 4.562, 20.327], [0.336, 4.499, 18.233], [6.162, 0.185, 15.186], [7.102, 4.863, 18.164], [7.633, 2.176, 17.713], [1.437, 0.029, 15.296], [4.208, 4.788, 18.157]]}, "structure_after_r2SCAN": {"cell_angstrom": [10.5, 10.5, 29.0], "elements": "Si Si O O O Si O Si Si O O Si O O Si O O O O O O Si O O Si Si Si Si O O O Si O O O O Si O Si O O O O O Si O O O Si O O Si O Si O O Si O O O Si O Si O O O O O Si O Si O O O O Hf O Hf O Hf O O Hf O Hf Hf O O Hf O O O Hf O Hf O Hf O O O Hf O Hf O Hf Hf O Hf O O O O O O O O O O O O Hf O O O O Hf Hf O O Hf O O O Hf Hf Hf O Hf O O Hf O O O Sm Sm Zr O Zr O Sm Sm Sm O O O O Sm O O O O O O O", "tags": "011011000100011110110110101111011001110111111100100100111010000011000100212111112222122221121212211111221112212111212121221212121222212221112211111111111111111111111", "positions_angstrom": [[5.265, 9.789, 6.088], [7.528, 5.772, 9.135], [9.739, 8.578, 12.164], [4.364, 3.748, 6.493], [8.559, 5.098, 10.187], [0.608, 5.117, 12.86], [2.082, 4.79, 7.144], [4.171, 7.804, 8.102], [0.012, 1.104, 6.815], [2.138, 1.499, 12.563], [4.382, 6.175, 7.821], [0.307, 8.926, 5.824], [2.952, 1.602, 7.298], [9.544, 0.186, 10.57], [10.111, 9.16, 10.697], [10.147, 6.315, 13.508], [5.428, 5.678, 12.244], [5.263, 8.869, 7.466], [9.718, 2.801, 10.77], [1.207, 8.989, 10.417], [6.665, 4.502, 8.614], [2.748, 8.596, 10.797], [1.773, 2.937, 9.018], [0.81, 10.486, 5.927], [2.535, 9.439, 14.962], [8.231, 9.89, 6.061], [2.785, 7.143, 13.301], [6.378, 6.812, 11.627], [6.272, 2.952, 13.361], [4.757, 1.333, 11.877], [0.596, 0.721, 8.314], [8.978, 7.412, 12.999], [0.444, 3.723, 13.588], [3.448, 6.298, 5.453], [4.139, 8.991, 5.162], [7.924, 6.536, 12.186], [3.213, 0.838, 11.573], [7.804, 2.001, 9.26], [2.056, 1.378, 8.632], [4.085, 7.094, 14.262], [9.335, 8.237, 9.632], [1.826, 8.294, 13.989], [6.548, 6.742, 9.975], [7.573, 1.377, 11.799], [9.948, 4.316, 10.194], [3.312, 9.73, 11.79], [1.498, 8.148, 5.033], [10.365, 4.466, 8.62], [8.682, 1.554, 10.578], [6.758, 9.815, 5.402], [2.825, 8.132, 7.243], [6.516, 3.034, 9.239], [8.307, 6.558, 7.913], [2.994, 7.885, 5.636], [3.756, 8.241, 9.59], [2.84, 0.852, 9.946], [6.13, 2.193, 11.96], [8.932, 0.849, 6.452], [2.06, 5.671, 13.505], [9.318, 9.075, 5.135], [3.603, 5.219, 6.713], [0.397, 2.699, 6.705], [4.455, 2.186, 7.1], [5.073, 0.924, 6.263], [6.083, 3.26, 10.768], [0.464, 5.056, 11.253], [5.297, 2.321, 8.499], [10.45, 8.149, 7.242], [1.056, 3.74, 7.814], [6.016, 8.309, 12.07], [9.045, 8.014, 8.072], [8.076, 9.159, 7.494], [2.71, 6.23, 23.698], [4.263, 7.842, 18.42], [9.706, 6.23, 23.694], [9.741, 8.961, 18.371], [7.93, 7.869, 18.158], [4.679, 6.286, 19.71], [5.945, 5.868, 15.567], [8.195, 1.341, 19.365], [9.699, 3.42, 23.754], [2.705, 0.979, 23.704], [0.957, 2.271, 23.332], [0.961, 1.018, 21.748], [10.104, 3.348, 17.136], [9.712, 10.109, 22.234], [9.711, 0.981, 23.706], [0.956, 3.744, 21.946], [4.458, 7.52, 23.33], [4.418, 2.68, 17.907], [2.906, 5.477, 16.347], [6.207, 8.67, 23.757], [7.967, 6.359, 19.647], [6.203, 0.979, 23.69], [2.686, 9.233, 18.264], [7.966, 1.012, 21.748], [2.709, 4.857, 22.227], [9.721, 7.54, 19.789], [10.031, 2.156, 15.538], [2.578, 2.411, 19.514], [6.341, 3.717, 17.913], [6.048, 10.342, 20.042], [9.703, 4.855, 22.228], [7.944, 6.266, 21.748], [0.774, 6.137, 19.67], [4.5, 1.31, 19.536], [6.059, 3.224, 15.986], [6.201, 4.86, 22.231], [2.71, 3.422, 23.755], [9.733, 10.426, 20.102], [2.708, 8.672, 23.756], [0.95, 10.32, 18.102], [2.802, 10.324, 20.053], [6.371, 2.308, 19.462], [7.962, 8.99, 21.945], [9.575, 4.967, 16.045], [6.203, 6.228, 23.709], [8.018, 10.311, 18.134], [4.446, 1.01, 21.743], [10.045, 2.328, 19.079], [6.208, 10.101, 22.227], [6.2, 3.42, 23.755], [1.546, 7.768, 18.833], [4.459, 8.986, 21.937], [5.957, 8.353, 16.465], [4.453, 2.27, 23.324], [2.81, 4.038, 17.928], [4.455, 3.734, 21.93], [6.252, 7.59, 19.898], [7.957, 7.519, 23.332], [0.961, 8.99, 21.935], [0.962, 6.267, 21.743], [7.95, 3.74, 21.936], [1.03, 1.135, 19.66], [0.961, 7.524, 23.326], [2.709, 10.108, 22.229], [4.462, 6.263, 21.746], [6.238, 9.041, 18.437], [4.464, 10.499, 17.928], [2.778, 7.262, 11.716], [7.953, 2.273, 23.326], [9.713, 8.67, 23.758], [2.769, 5.282, 19.927], [9.594, 5.059, 20.151], [0.873, 6.341, 15.835], [4.629, 1.361, 15.859], [4.46, 6.861, 16.415], [10.104, 7.894, 16.738], [1.494, 2.167, 14.472], [4.011, 9.958, 14.595], [7.824, 2.251, 14.974], [4.842, 4.583, 14.052], [6.044, 9.027, 14.119], [1.634, 2.893, 16.769], [8.235, 8.013, 14.298], [3.365, 2.824, 14.689], [2.725, 8.494, 16.328], [7.994, 6.711, 16.194], [6.212, 5.023, 20.135], [0.866, 4.964, 18.028], [6.566, 0.527, 15.019], [7.638, 5.273, 17.999], [8.111, 2.595, 17.541], [1.657, 0.246, 15.21], [4.749, 5.25, 17.973]]}, "notes_on_the_results": {"known_limit": "Where our DFT code holds a lanthanide's 4f shell in the core, it uses pslibrary's PAW files with an added f projector. That projector was set by agreement with VASP, so a repeat in VASP isn't wholly independent. "}, "run_times": ["melt and quench of 2 cells with the learned potential PET-MAD, 64 runs (165 atoms): 2,221 to 6,675 s each on 4 vCPUs (AMD EPYC, Intel Xeon).", "r²SCAN relaxation in our DFT code, 128 runs (165 atoms): 161 to 1,222 s each on 16 vCPUs (AMD EPYC, Intel Xeon).", "HSE06 single point in our DFT code, 4 runs (165 atoms): 526 to 1,057 s each on 16 vCPUs (AMD EPYC, Intel Xeon)."]}